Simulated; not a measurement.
{"step": "SiH3CH3* → CH3* + SiH3*", "covered_by": "Cl*, 10 in the cell, or 8.1 a nm²", "face": "tetragonal MoSi₂(112)", "about": "Part of a network of reactions for the thermal atomic layer deposition of MoSi2 on itself. The slab was cut from the crystal at rev-vdW-DF2's lattice (a = 3.215, c = 7.867 Å), and is 8.3 Å thick, with its lowest 57% of atoms held and Si outermost. In rev-vdW-DF2 it had the lowest surface energy of 19 endings of 9 low-index faces that aren't polar, each in its smallest cell, at chemical potentials midway between those of the film's equilibria with its two neighbouring solids. In rev-vdW-DF2's tests of this slab with Cl, CO and an adatom, a finer k-mesh than the energies' moved an energy of adsorption by up to 0.02 eV (1.8%), a wider cell (where the site was the same) by 0.03 eV (2.3%), and more held layers by 0.09 eV (7.4%), where the percentages are of those energies' mean size. Its outer atoms shift off their symmetric places, in patterns that lie within 0.02 eV a cell of one another. The film is taken to be this form of the crystal, though it may grow in another, or be amorphous.", "method": "Plane-wave PAW DFT in our DFT code. rev-vdW-DF2 made the structures and vibrations, from starts that learned potentials proposed, and r²SCAN+rVV10, optB88-vdW and RPBE are single points on those structures. optB88-vdW is close kin to rev-vdW-DF2, so their agreement shows little. RPBE has no dispersion, so it binds large fragments too weakly, to the slab and to each other. A star marks what is adsorbed. Energies are electronic, with no zero-point energy unless they say so. PET-MAD ran with D3 dispersion. The slab is Mo24Si60, with its lowest 48 atoms held, in a cell of 1.24 nm² by 27.5 Å, with a dipole correction. Its k-mesh is 2×2 shifted for structures and 3×3 for energies, which are extrapolated from a Gaussian smearing of 0.2 eV. Each energy had a search for lower electronic states. rev-vdW-DF2's also tested for a magnet, and the other methods have spin only where it found one. In a bond or a structure the slab's atoms are marked (s) and the layer's (l), and z is from the slab's highest atom under the layer alone. Atoms count as bonded within 1.22 times the sum of their covalent radii plus 0.1 Å, and hollows of different stacking aren't told apart. Wavenumbers are with the slab held still, so by the reduced mass the stretch of a bond to one of its atoms is too low, by up to about half where that atom is much the lighter. The layer is held still too, so the stretch of a heavy atom's bond to one of its light atoms can be several times too low. The layer's copies are spectators, and whatever the equation names is added to them. Every structure has that same count, which stay whole on the slab but are arranged anew, and its energy is taken against the layer alone, as its own search arranged it, which needn't be the lowest way. What is added can squeeze the spectators into the rest of a small cell, which can cost more than on a wide face at this coverage. Only a metal atom that is added, bare or in a complex, may bond to spectators, and not if one of its ligands is their like. Any other bond to one counts as another species, and so as another step. Whether such a layer would form, or last at a process's temperature, isn't tested here. Each reactant and product is at its lowest found, in a cell of its own with the whole layer. But SiH3CH3* was sought by landing the free molecule, so a lower form may lie behind a barrier. A path may pass through such a form, and the values still count from the given one.", "the_layer_alone_in_rev-vdW-DF2": {"copies_by_their_bonds": {"Cl to 1 Si": 7, "Cl to 1 Mo and 1 Si": 3}, "it_rebuilds_the_face": "It moves atoms of the slab by up to about 1.3 Å."}, "search": "The learned potential PET-MAD began 18 scans and 40 guesses with the bonds half made, tried tops in 112 further arrangements of the spectators, and refined the lowest. A further search put DFT's top on the clean face among the spectators. DFT tried only the lowest few paths, and a lower one may exist. Moves between sites, of the spectators too, are taken to be faster than the step.", "known_errors": ["Against 15 barriers of small molecules on Ru, Rh, Ir and NiAl, derived from measurements (three are those of functionals that match molecular beams, one of them RPBE), the mean absolute error was 0.41 eV (46% of the mean size) in rev-vdW-DF2, 0.50 (55%) in r²SCAN+rVV10, 0.35 (39%) in optB88-vdW and 0.16 (18%) in RPBE. On average rev-vdW-DF2 put the 7 from the gas 0.56 eV (77%) too low, the 5 splittings on the surface 0.29 eV (31%) too low and the 3 recombinations 0.28 eV (22%) too high. In rev-vdW-DF2, 29 differences between them of over 0.2 eV (0.87 on average) were 58% off, and 86% had the right sign. So rev-vdW-DF2 missed our pass mark (0.2 eV and 25%, with differences under 50% off and 85% right in sign). RPBE met it. Trends between faces are barely tested. No measured case had a halogen, a precursor or a large ligand, or was on Mo or a silicide.", "That check is of clean faces. Among spectators only two values were checked, water's binding among O on Ru and CO's barrier to burning among O on Rh (with 0.44 of a layer, against the measured 0.5), and the mean absolute error was 0.18 eV (20% of the mean size) in rev-vdW-DF2, 0.33 (37%) in r²SCAN+rVV10, 0.18 (21%) in optB88-vdW and 0.27 (30%) in RPBE. These are too few for a pass.", "A lower arrangement may exist. A fragment that is no step's reactant has seldom had such a start.", "Of 161 random states and tops on covered faces, a search twice as long from another seed found one lower by over 0.1 eV for 29 (18%), by 1.12 eV at most, and only a higher one for 25. It found one for 1 of the 2 that had none.", "In 14 random cases with no spin in the narrower cells, VASP's r²SCAN+rVV10 gave the saddles' heights over their two ends within 0.008 eV of this program's on average (1.0% of their mean size), and 0.04 eV at worst."], "outcome": "The top is a saddle that was converged on DFT's forces, with a negative curvature along its mode. DFT relaxations from its two sides gave the structures before and after it. Those could stop at 0.05 eV/Å, so either may be a shelf and no true minimum.", "top_above_the_reactants_eV": {"covered": {"rev-vdW-DF2": 2.56, "r²SCAN+rVV10": 2.67, "optB88-vdW": 2.72, "RPBE": 3.43, "range": "0.87 eV, 31% of their mean size (0.16 eV without RPBE)"}, "clean": {"rev-vdW-DF2": 1.24, "r²SCAN+rVV10": 1.25, "optB88-vdW": 1.35, "RPBE": 1.48}}, "top_above_the_free_molecule_eV": {"covered": {"rev-vdW-DF2": 2.23, "r²SCAN+rVV10": 2.34, "optB88-vdW": 2.28, "RPBE": 3.75, "range": "1.52 eV, 57% of their mean size (0.11 eV without RPBE)", "signs": "agree"}, "clean": {"rev-vdW-DF2": 0.93, "r²SCAN+rVV10": 0.93, "optB88-vdW": 0.97, "RPBE": 1.62}}, "top_above_the_products_eV": {"covered": {"rev-vdW-DF2": 1.65, "r²SCAN+rVV10": 1.57, "optB88-vdW": 1.79, "RPBE": 2.03, "range": "0.46 eV, 26% of their mean size (0.22 eV without RPBE)"}, "clean": {"rev-vdW-DF2": 2.34, "r²SCAN+rVV10": 2.49, "optB88-vdW": 2.43, "RPBE": 2.56}}, "reaction_energy_eV": {"covered": {"rev-vdW-DF2": 0.91, "r²SCAN+rVV10": 1.1, "optB88-vdW": 0.93, "RPBE": 1.4, "range": "0.49 eV, 45% of their mean size (0.19 eV without RPBE)", "signs": "agree"}, "clean": {"rev-vdW-DF2": -1.09, "r²SCAN+rVV10": -1.25, "optB88-vdW": -1.08, "RPBE": -1.08}}, "rise_of_the_top_from_the_clean_face_eV": {"rev-vdW-DF2": 1.3, "r²SCAN+rVV10": 1.4, "optB88-vdW": 1.31, "RPBE": 2.13, "range": "0.83 eV, 54% of their mean size (0.10 eV without RPBE)", "signs": "agree"}, "rates": {"about": "By transition-state theory, at kT/h over the highest in free energy of the top and the two sides, with no tunnelling, diffusion or count of equivalent paths. Where two fragments meet, a constant is per site, and is to be multiplied by both coverages. The adsorbate's atoms vibrate harmonically on a rigid slab, with imaginary modes and those under 50 cm⁻¹ raised to that, which understates the entropy of what is loosely bound. They leave out the layer's own vibrations and the entropy of its arrangements.", "°C": [200, 300, 400], "forward": {"rev-vdW-DF2_zero_point_change_to_the_top_eV": -0.02, "rev-vdW-DF2_prefactor_over_the_top_at_300_°C_per_s": "1.1e+11", "log10_rate_constant_per_s": {"rev-vdW-DF2": [-15.9, -11.2, -7.9], "r²SCAN+rVV10": [-17.1, -12.2, -8.8], "optB88-vdW": [-17.6, -12.6, -9.1], "RPBE": [-25.3, -18.9, -14.5], "range": [9.4, 7.7, 6.6], "range_without_RPBE": [1.7, 1.4, 1.2]}}, "backward": {"rev-vdW-DF2_zero_point_change_to_the_top_eV": -0.01, "rev-vdW-DF2_prefactor_over_the_top_at_300_°C_per_s": "7.7e+12", "log10_rate_constant_per_s": {"rev-vdW-DF2": [-4.6, -1.5, 0.7], "r²SCAN+rVV10": [-3.8, -0.8, 1.2], "optB88-vdW": [-6.0, -2.7, -0.3], "RPBE": [-8.6, -4.9, -2.2], "range": [4.8, 4.1, 3.4], "range_without_RPBE": [2.2, 1.9, 1.5]}}, "from_the_gas": {"about": "Of an ideal gas that is trapped at every collision, and then either leaves or takes this step, on 15 sites a nm². It assumes a free way to where the path begins, which may be a ready hole in the layer, so the real chance may be orders of magnitude lower.", "collisions_per_site_and_s_at_10_Pa": [12000.0, 11000.0, 10000.0], "log10_chance_per_collision_if_the_way_in_is_free": {"rev-vdW-DF2": [-28.5, -24.2, -21.1], "r²SCAN+rVV10": [-29.6, -25.1, -21.9], "optB88-vdW": [-29.0, -24.6, -21.5], "RPBE": [-44.6, -37.5, -32.5], "range": [16.1, 13.3, 11.4], "range_without_RPBE": [1.1, 0.9, 0.8]}}}, "in_rev-vdW-DF2": {"apart": {"SiH3CH3*": "it lies clear of the slab", "CH3*": "C to 1 Si", "SiH3*": "Si to 1 Mo and 1 Si; H to 1 Si"}, "along_the_path": {"before": {"eV_against_the_top_on_the_structures_mesh": -1.5, "parting_C1–Si5_Å": 1.87, "bonded": "no bond to the slab"}, "top": {"eV_against_the_top_on_the_structures_mesh": 0.0, "parting_C1–Si5_Å": 2.3, "bonded": "C to 1 Si; Si to 1 Si"}, "after": {"eV_against_the_top_on_the_structures_mesh": -0.93, "parting_C1–Si5_Å": 3.02, "bonded": "C to 1 Si; Si to 1 Mo and 2 Si"}}, "at_the_top": {"bonds_to_the_slab_Å": {"C1–Si(s)": [2.09], "Si5–Si(s)": [2.55]}, "own_bonds_Å": {"C1–H2": 1.11, "C1–H3": 1.09, "C1–H4": 1.09, "C1–Si5": 2.3, "Si5–H6": 1.52, "Si5–H7": 1.48, "Si5–H8": 1.48}, "bader_charge_e": -0.04, "bader_charges_e": {"C1": -0.72, "H2": 0.05, "H3": 0.09, "H4": 0.09, "Si5": 2.31, "H6": -0.61, "H7": -0.62, "H8": -0.63}, "work_function_eV": {"the_layer_alone": 5.7, "with_it": 5.2}, "wavenumbers_cm-1": "208i 127 155 163 210 269 312 352 572 617 679 702 830 900 914 1191 1361 1372 1900 2211 2260 2924 2998 3083", "to_the_nearest_spectators_Å": ["H3–Cl(l) 2.28", "H4–Cl(l) 2.36", "H7–Cl(l) 2.57"], "structure_Å": "C1 0.00 0.00 1.40; H2 -0.22 0.40 2.41; H3 -0.74 -0.80 1.30; H4 1.04 -0.35 1.42; Si5 -0.16 2.29 1.48; H6 -0.31 3.50 0.57; H7 1.19 2.27 2.08; H8 -1.23 2.28 2.50; Si(s) -0.16 0.75 -0.54; Cl(l) -2.20 -2.28 0.35; Cl(l) 3.29 0.34 1.20; Cl(l) 3.19 3.73 1.36"}}, "notes": ["In RPBE the reactant lies above the free molecule at this structure, so barriers and rates from that state mean little there."], "doubts": ["Some of these results are doubtful; see the notes after them."], "notes_on_the_results": {"doubts": ["SiH3CH3*, with the layer, moves an atom of the slab by about 1.35 Å, so it doesn't simply lie on the face as that was cut.", "CH3*, with the layer, moves an atom of the slab by about 1.77 Å, so it doesn't simply lie on the face as that was cut.", "SiH3*, with the layer, moves an atom of the slab by about 1.77 Å, so it doesn't simply lie on the face as that was cut.", "The top, with the layer, moves an atom of the slab by about 1.06 Å, so it doesn't simply lie on the face as that was cut.", "The clean face's top moves distant atoms of the slab by up to 0.45 Å, so its energy may include a change of the face itself."]}, "run_times": ["a search for a fragment's layers with the learned potential PET-MAD (102 atoms): 1,778 s on 16 vCPUs (AMD EPYC).", "anneals by molecular dynamics, and relaxations with a learned potential, and not DFT (94 atoms): 93 s on one shared H100.", "relaxations with a learned potential, and not DFT (94 atoms): 1 s on one shared H100.", "rev-vdW-DF2 relaxation of a slab in our DFT code, 5 runs (94 atoms): 45 to 89 s each on 16 vCPUs (AMD EPYC).", "rev-vdW-DF2 single point on a slab in our DFT code, with a search for lower electronic states, 4 runs (94 to 102 atoms): 84 to 444 s each on 16 vCPUs (AMD EPYC, Intel Xeon).", "a search for a fragment's poses with the learned potential PET-MAD (92 atoms): 334 s on 16 vCPUs (AMD EPYC).", "a search for a step's saddles with the learned potential PET-MAD, 3 runs (92 to 102 atoms): 2,415 to 2,732 s each on 16 vCPUs (AMD EPYC, Intel Xeon).", "a search for a fragment's poses among spectators with the learned potential PET-MAD (102 atoms): 903 s on 16 vCPUs (AMD EPYC).", "rev-vdW-DF2 search for a saddle and its ends in our DFT code, with the learned potential PET-MAD choosing the steps, 2 runs (102 atoms): 763 to 2,417 s each on 16 vCPUs (Intel Xeon).", "r²SCAN+rVV10 single point on a slab in our DFT code, with a search for lower electronic states, 2 runs (94 to 102 atoms): 190 to 399 s each on 16 vCPUs (AMD EPYC, Intel Xeon).", "optB88-vdW single point on a slab in our DFT code, with a search for lower electronic states, 2 runs (94 to 102 atoms): 60 to 164 s each on 16 vCPUs (Intel Xeon).", "RPBE single point on a slab in our DFT code, with a search for lower electronic states, 2 runs (94 to 102 atoms): 36 to 41 s each on 16 vCPUs (AMD EPYC).", "rev-vdW-DF2 force constants of an adsorbate by finite differences in our DFT code, 2 runs (102 atoms): 310 to 1,066 s each on 16 vCPUs (AMD EPYC, Intel Xeon)."]}